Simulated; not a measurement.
{"formula": "ZrTiO4", "space_group": "I4_1/a", "property": "lattice thermal conductivity", "of": {"temperature_K": 300}, "method": {"name": "harmonic phonons by finite displacements in r²SCAN", "program": "Our DFT code for the forces and phonopy 4.13 for the interpolation, with our own scripts for the force constants and sums", "known_error": "In our tests of r²SCAN, 11 of 136 crystals with a measured structure had an imaginary mode, and in 7 crystals whose lowest mode was at 20i to 73i cm⁻¹, VASP's lay within 9 cm⁻¹ of it."}, "notes": ["Wavevectors q are in the reciprocal axes of the conventional cell.", "The remaining notes are on the crystal's structure and ground state.", "In a wide-gap oxide of Ti, V, Nb, Ta, Mo or W, the gap in r²SCAN is typically 0 to 15% below the measured edge of absorption, by our tests."], "values": {"conductivity_W_per_m_K": null}, "structure": {"origin_choice": 2, "cell": {"a": 4.961, "c": 10.485}, "sites": [["Zr", "4a", 0, 0.25, 0.125], ["Ti", "4b", 0, 0.25, 0.625], ["O", "16f", 0.1858, 0.0157, 0.2888]], "relaxed_in": "r²SCAN", "starting_structure": "a calculated one from the Alexandria database"}, "ground_state": {"method": "r²SCAN", "program": "our DFT code", "energy_above_hull_meV_per_atom": 13, "magnetic_order": "none"}, "notes_on_the_results": {"notes": ["No conductivity was calculated, since the Boltzmann equation needs every phonon to be real.", "There are imaginary modes at 1 of the 4 wavevectors that were calculated. The lowest calculated mode is 44i cm⁻¹ at q = (1/2, 0, 1/2). It has 44% of its kinetic energy on O, 28% on Ti and 27% on Zr. O moves furthest. So the crystal would distort at 0 K, unless zero-point motion prevents it. Heat can make such a structure stable, which harmonic phonons can't show. The interpolation between the waves goes down to 61i cm⁻¹, which may be its own error.", "The remaining notes are on the crystal's structure and ground state.", "Another structure of this formula, one from Alexandria in space group P2/c, lies 8 meV per atom below the crystal."]}, "run_times": {"this_property": ["Our DFT code, r²SCAN single point, 11 runs (12 atoms, 128 k-points): 10 to 37 s each on 4 vCPUs (AMD EPYC), summing to 4.5 min.", "Our DFT code, r²SCAN single point, 32 runs (24 atoms, 64 k-points): 11 to 20 s each on 16 vCPUs (AMD EPYC), summing to 7.6 min.", "Our DFT code, r²SCAN DFPT permittivity and Born charges with their ground state (12 atoms, 75 k-points, further k-points of its own for the field's response): 7 s on 16 vCPUs (AMD EPYC).", "phonopy, phonon spectrum and thermal properties from given force constants (12 atoms): 19 s on 4 vCPUs (Intel Xeon).", "phonopy, phonon density of states from given force constants (12 atoms): 9 s on 4 vCPUs (Intel Xeon).", "Together these used 2.4 vCPU-hours."]}}